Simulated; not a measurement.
{"formula": "Ir3Se8", "space_group": "R-3", "property": "dilute substitutional solute", "of": {"solute": "Sn"}, "method": {"name": "r²SCAN supercell, relaxed in a fixed cell and corrected for its strain", "program": "dft", "known_error": "In pure non-magnetic metals, plain r²SCAN missed 22 measured heats of solution by 0.13 eV on average and up to 0.5, 32 changes of volume by 0.6 Å³ and up to 3.8, with transition metals' the worst, and 18 bindings with a vacancy by 0.07 eV and up to 0.2, and all three heats at saturation were 0.3 to 0.7 eV too high; no compound was checked."}, "notes": ["One atom of Sn took the place of one of Se or Ir in a supercell of 77 atoms that repeats every 10.4 Å, and the atoms were relaxed in the fixed cell. Each of three unlike sites was calculated.", "An element's sites are numbered in the order in which the structure lists them.", "The values leave out spin–orbit coupling."], "values": {"replaces": "Se", "site": ["Se", "6c", 0, 0, 0.1264], "heat_of_solution_from_its_element_eV": -1.05, "chemical_potential_of_the_replaced_atom_for_that_heat_from_its_element_eV": -0.08, "heat_of_solution_at_saturation_eV": 0.11, "change_of_volume_Å3_per_solute_atom": 7.0}, "structure": {"cell": {"a": 8.519, "c": 10.394}, "sites": [["Ir", "9d", 0.5, 0, 0.5], ["Se", "6c", 0, 0, 0.1264], ["Se", "18f", 0.0101, 0.2571, 0.3733]], "relaxed_in": "r²SCAN", "starting_structure": "a calculated one from the Materials Project"}, "ground_state": {"method": "r²SCAN", "program": "dft", "energy_above_hull_meV_per_atom": 0, "magnetic_order": "none"}, "notes_on_the_results": {"notes": ["Its heat of solution on Se1 is −1.05 eV, counted from grey Sn (space group Fd-3m), so dissolving it gives off heat. That is for the growth of the host that favours the solute most, with a chemical potential, counted from the element at 0 K, of −0.08 eV for Se, in equilibrium with solid IrSe₂ from the Materials Project. The heat would be 0.31 eV on Ir and 0.31 eV on Se2, in the growth that favours each. So those differences needn't be site preferences. The Sn prefers the site of Se1 to that of Ir by 1.55 eV where the host is grown poorest in Se, and the site of Se1 to that of Ir by 1.28 eV where it is poorest in Ir. At saturation the heat on Se1 is 0.11 eV, with chemical potentials, counted from the elements at 0 K, of −1.16 eV for Sn and −0.08 eV for Se, in equilibrium with solid IrSe₂ from the Materials Project and solid SnIr₂Se₅ from the Materials Project. The higher the heat at saturation, the less dissolves. r²SCAN puts grey tin about 0.1 eV too low beside the metal, which raises a heat that is counted from it.", "With the Sn on Se1, relaxing moves the nearest atoms: 3 Ir by 0.10 Å outwards; 1 Se by under 0.01 Å. The Sn stays on the site, and as nearest neighbours has 3 Ir at 2.59 Å and 1 Se at 2.62 Å. By the cell's stress and the host's bulk modulus, each atom of Sn would swell the crystal by 7.0 Å³, or 35% of a mean atom's volume. This state has no moments, and no run started with one on the solute.", "On Ir the Sn would change the volume by +15.4 Å³, and has 6 Se at 2.62 to 2.74 Å. On Se2 it would change the volume by +1.9 Å³, and has 1 Se at 2.61 Å and 2 Ir at 2.62 to 2.66 Å.", "No site between the atoms was calculated. Each cell was relaxed again after the Sn had been pushed 0.3 Å off its place, so that no symmetry could hold it. That gained no more than 0.02 eV. A lower form may still have been missed. Zero-point motion and the entropy of vibrations are left out."]}, "run_times": {"this_property": ["Choice of a supercell: 2 s on 16 vCPUs (Intel Xeon).", "r²SCAN single point, 9 runs: from 10 s (11 atoms, 784 k-points) to 11 min (77 atoms, 112 k-points) on 16 vCPUs, summing to 33 min.", "r²SCAN relaxation in a fixed cell, 9 runs (77 atoms, 3×3×3 k-mesh): from 77 s (6 steps) to 9.3 min (7 steps) on 16 vCPUs, summing to 45 min.", "Together these used 21 vCPU-hours.", "Its runs, timed or not, include those on the perfect crystal, but not any shared ones behind its elements' energies and its competing phases."]}}